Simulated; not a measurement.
{"formula": "BiIn3Te6", "space_group": "P2_1/m", "property": "self-trapping of a carrier as a small polaron", "of": {"carrier": "electron"}, "method": {"name": "r²SCAN+rVV10 supercell at one k-point, searched from several distortions in PBEsol, with the carrier's self-interaction avoided by taking its energy from an orbital of the distorted, neutral cell and its forces from a run with a twentieth of it, and corrected for the cell's size", "program": "VASP 6.6.1, with our DFT code for the permittivities, and pydefect 0.10.1 for the correction", "known_error": "In 34 cases in oxides and halides, of which only three were free holes, it agreed with measurement on whether a carrier traps itself."}, "notes": ["The values leave out spin–orbit coupling.", "The remaining notes are on the crystal's structure and ground state.", "Without spin–orbit coupling, the gap in r²SCAN+rVV10 of a compound of Pb, Bi or Po can be far wider than the real one, as it is in PbTe and Bi₂Te₃."], "caution": "Some of these results are doubtful; see the notes after them.", "values": {"trapping_energy_eV": null}, "structure": {"cell": {"a": 12.458, "b": 4.265, "c": 13.889, "beta": 116.92}, "sites": [["Bi", "2e", 0.2268, 0.25, 0.2398], ["In", "2e", 0.2086, 0.25, 0.9373], ["In", "2e", 0.4576, 0.25, 0.6641], ["In", "2e", 0.8454, 0.25, 0.3108], ["Te", "2e", 0.0066, 0.25, 0.7225], ["Te", "2e", 0.2067, 0.25, 0.5665], ["Te", "2e", 0.4352, 0.25, 0.1875], ["Te", "2e", 0.6366, 0.25, 0.5903], ["Te", "2e", 0.6503, 0.25, 0.1016], ["Te", "2e", 0.8723, 0.25, 0.961]], "relaxed_in": "r²SCAN+rVV10", "starting_structure": "a calculated one from the Alexandria database"}, "ground_state": {"method": "r²SCAN+rVV10", "program": "our DFT code", "energy_above_hull_meV_per_atom": 69, "magnetic_order": "none"}, "notes_on_the_results": {"notes": ["The supercell has 60 atoms, and its images lie 12.5 Å apart. In that cell, at one mean-value k-point, away from Γ, VASP relaxed six starting distortions with PBEsol. In r²SCAN+rVV10, at that k-point, the undistorted cell's lowest empty orbital is 54% on Te, 33% on In and 13% on Bi, counting only what lies within spheres about the atoms, which would miss much of it if it is s-like. The electron's level is the energy of the lowest empty orbital of the distorted, neutral cell.", "Self-trapping energy: not settled, since from one starting structure its level reached the other band edge, which a semilocal gap puts too near, and the method can't follow it there.", "The remaining notes are on the crystal's structure and ground state.", "Spin–orbit coupling takes the ground state's density of states at the Fermi level from 0.00 to 0.02 per eV per atom."]}, "run_times": {"this_property": ["Our DFT code, r²SCAN single point (20 atoms, 18 k-points): 22 s on 4 vCPUs (AMD EPYC).", "Our DFT code, r²SCAN single point (20 atoms, 70 k-points): 16 s on 16 vCPUs (AMD EPYC).", "Our DFT code, r²SCAN single point with band energies, 4 runs (20 atoms, 40 k-points): from 16 s (bands at 15 k-points) to 37 s (bands at 83 k-points) on 16 vCPUs (AMD EPYC), summing to 91 s.", "Our DFT code, r²SCAN DFPT permittivity and Born charges with their ground state (20 atoms, 15 k-points): 6.9 min on 16 vCPUs (AMD EPYC).", "Our DFT code, r²SCAN DFPT Γ-point phonons with their ground state (20 atoms, 15 k-points): 40 min on 16 vCPUs (AMD EPYC)."]}}